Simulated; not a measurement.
{"formula": "VBO3", "space_group": "R-3c", "property": "relaxed structure and ground state", "method": {"name": "BLYP", "program": "dft", "in_general": "The crystal is relaxed with density functional theory in a plane-wave PAW code, using BLYP, a GGA functional, with spin. DFT starts from a learned potential's guess (PET-MAD or PET-OMat) where that lies near the starting structure, and from the starting structure too where the guess goes far. A few collinear magnetic orders are tried wherever a moment survives, and the relaxation keeps the starting symmetry unless such an order lowers it. All this is at 0 K, for perfectly ordered crystals, without zero-point energy, spin–orbit coupling, a Hubbard U or long-range dispersion forces.", "caveats": ["The ground state's runs didn't search the filling of the open d or f shell, so a state of lower energy, perhaps with a gap, may have been missed."]}, "caution": "Some of these results are doubtful; see the notes after them.", "values": {"volume_Å3_per_atom": 9.38, "density_g_per_cm3": 3.89, "formation_energy_eV_per_atom": -2.44, "band_gap_eV": 0.0, "magnetic_order": "ferromagnetic", "net_spin_moment_μB_per_formula_unit": 2.0, "largest_atomic_spin_moment_μB": 1.61}, "structure": {"cell": {"a": 4.675, "c": 14.867}, "sites": [["V", "6b", 0, 0, 0], ["B", "6a", 0, 0, 0.25], ["O", "18e", 0.2973, 0, 0.25]], "relaxed_in": "BLYP", "starting_structure": "a measured one from the Crystallography Open Database", "before_relaxation": {"space_group": "R-3c", "cell": {"a": 4.62, "c": 14.509}, "sites": [["V", "6b", 0, 0, 0], ["B", "6a", 0, 0, 0.25], ["O", "18e", 0.3003, 0, 0.25]]}}, "measured": ["Measured at an unlisted temperature: a = 4.620 Å and c = 14.509 Å (Huppertz and Haberer, Zeitschrift für Naturforschung B 63, 713, 2008; COD 7209472). That crystal was made under high pressure. The relaxed volume is 4.9% larger. In the measured cell, the relaxed fractional coordinates put every atom within 0.02 Å of its measured place."], "notes_on_the_results": {"notes": ["Relaxed VBO₃: space group R-3c, 10 atoms in the primitive cell, 9.38 Å³ per atom, 3.89 g/cm³", "Neighbours: V has 6 O at 2.06 Å [VO₆ octahedron]. B has 3 O at 1.39 Å. O has 1 B at 1.39 Å and 2 V at 2.06 Å. The shortest V–V distance is 3.66 Å.", "Formation energy: −2.440 eV per atom, from bcc V (space group Im-3m), α-rhombohedral B (space group R-3m) and O₂ molecules.", "Magnetism: ferromagnetic, with a net moment of 2.00 μB per formula unit (μ₀M = 0.497 T). The moments within atomic spheres, whose radii are about 0.4 of each atom's shortest bond and so grow with it, are V 1.61 μB.", "This is the lowest state found from 12 collinear starts. On the structure relaxed from parallel spins, rougher runs with fewer k-points give the states these energies in meV per V, by the share of V–V pairs that are opposed: parallel, 0; 1/6 at 3.66 Å and 1/3 at 4.67 Å, +13.2; 1/3 at 3.66 Å and 2/3 at 4.67 Å, +21; half at 3.66 Å and 2/3 at 4.67 Å, +26; all at 3.66 Å and none at 4.67 Å, +55. With each relaxed and with the full k-points, the best other state of short period lies 20 meV per V higher. An order that turns over less often, as with two layers up and two down, or unevenly, as with one spin in four, lies closer to parallel spins, at +12.2 meV per V with the full k-points, but isn't counted as the best other state. The list leaves out further states, from +29 up.", "The V ions lie on a symmetry axis with their d level partly filled. Uniform strains that split it led to no clearly lower state, but no run started from a Jahn–Teller distortion that alternates from ion to ion. So BLYP could have missed a gap that needs such a distortion, or an order of the orbitals or charges.", "Band gap (BLYP): none, so it is a metal. The density of states at the Fermi level, averaged over about 0.1 eV, is 0.37 per eV per atom. Its spin polarisation is 100%, in favour of the majority spin. It is a half-metal: the minority spin has a gap of 3.71 eV, with the Fermi level 2.51 eV above the gap's lower edge."]}, "run_times": {"this_calculation": ["The learned potential PET-OMat, first guess at the structure, which DFT may not use (10 atoms): 8 s on 4 vCPUs (AMD EPYC).", "BLYP single point, 15 runs: from 5 s (10 atoms, 100 k-points, spin-polarised) to 28 s (20 atoms, 100 k-points, spin-polarised, light settings) on 4 vCPUs, summing to 3.0 min.", "BLYP single point, 4 runs (spin-polarised): from 14 s (10 atoms, 1,600 k-points) to 53 s (40 atoms, 400 k-points) on 16 vCPUs, summing to 99 s.", "BLYP relaxation, 5 runs (spin-polarised): from 8 s (10 atoms, 448 k-points, 6 steps) to 39 s (40 atoms, 100 k-points, 8 steps) on 16 vCPUs, summing to 84 s.", "BLYP single point with band energies, 2 runs (10 atoms, 1,600 k-points, spin-polarised): 6 s (bands at 3 k-points) and 13 s (bands at 278 k-points) on 16 vCPUs.", "Together these used 66 vCPU-minutes."]}}